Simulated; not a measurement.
{"formula": "Er3Co2Ge4", "space_group": "C2/m", "property": "magnetic moments under pressure", "method": {"name": "r²SCAN, from cells of slightly less and more volume with the shape and atoms relaxed, at 0 K", "program": "our DFT code", "known_error": "In our tests of r²SCAN on three strongly magnetic metals, the net moment's fall with pressure was within 12% of the measured one in two of them, but three times too small in YFe₂, and in 29 crystals whose d ln m/d ln V was 1 or more, another meta-GGA found no magnetic order in half, and typically differed by a factor of two in the rest; none of those tests used our PAW files with 4f in the core."}, "notes": ["The remaining notes are on the crystal's structure and ground state.", "Er is calculated as trivalent, with its 4f electrons held in the core, so their moment and levels are left out. Its PAW file is pslibrary's, regenerated with an added f projector that was set by agreement with VASP.", "r²SCAN puts the magnetic metals Cr, Fe and Co too low in energy beside many of their compounds, so one that has been made can seem unstable, most of all where that element is among its competing phases.", "r²SCAN can give a metal moments that are too large, or that the real one lacks, and can choose the wrong order."], "structure": {"cell": {"a": 10.48, "b": 4.131, "c": 7.957, "beta": 107.99}, "sites": [["Er", "2a", 0, 0, 0], ["Er", "4i", 0.3738, 0, 0.3088], ["Co", "4i", 0.3117, 0, 0.633], ["Ge", "4i", 0.0947, 0, 0.4], ["Ge", "4i", 0.291, 0, 0.9214]], "relaxed_in": "r²SCAN", "starting_structure": "a calculated one from the Materials Project"}, "values": {"log_moment_slope_with_log_volume": 2.14, "hydrostatic_bulk_modulus_GPa": 103}, "ground_state": {"method": "r²SCAN", "program": "our DFT code", "energy_above_hull_meV_per_atom": 5, "magnetic_order_without_4f_moments": "antiferromagnetic"}, "notes_on_the_results": {"notes": ["With 2% less and more volume (steps of 0.02 in ln V), and the shape and atoms relaxed, in the same magnetic order, the pressure changes by +2.15 and −1.96 GPa, which is a bulk modulus of 103 GPa. Each 1% of volume changes a by 0.39%, b by 0.27% and c by 0.34%, and the angles too.", "The integral of the spin density's size, which is 0.33 μB per atom, changes by −4.38% when squeezed and by +4.18% when stretched, so d ln m/d ln V is 2.14."]}, "run_times": {"this_property": ["Our DFT code, r²SCAN relaxation in a fixed cell, 9 runs (18 atoms, 315 k-points, spin-polarised): from 1.7 min (2 steps) to 3.3 min (4 steps) on 16 vCPUs (AMD EPYC), summing to 22 min."]}}